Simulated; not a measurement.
{"formula": "La7PCl12", "space_group": "R-3", "property": "relaxed structure and formation energy", "method": {"name": "r²SCAN+rVV10", "program": "dft"}, "notes": ["A learned potential took the relaxation's first steps, and DFT finished it. No distortion of lower symmetry was looked for, except any that an order of spins or orbitals brings, so the crystal may be unstable against one.", "The hull is built from a list of measured and predicted phases of these elements, in the same method. Most of those were relaxed by a learned potential and then loosely by DFT, which in a few left the potential's cell as it was.", "A label such as La1 counts that element's sites, in the structure's order.", "The formation energy is relative to double hcp La, black P (measured enthalpies usually start from red P or else from white P, which lies higher) and Cl₂ molecules.", "Our list of phases has no other structure of this formula, so none was compared."], "caution": "Some of these results are doubtful; see the notes after them.", "structure": {"cell": {"a": 14.693, "c": 10.049}, "sites": [["La", "3a", 0, 0, 0], ["La", "18f", 0.0443, 0.1721, 0.343], ["P", "3b", 0, 0, 0.5], ["Cl", "18f", 0.0227, 0.5852, 0.165], ["Cl", "18f", 0.0458, 0.1778, 0.8398]], "relaxed_in": "r²SCAN+rVV10", "before_relaxation": {"source": "a calculated one from the Alexandria database", "space_group": "R-3", "cell": {"a": 14.967, "c": 10.182}, "sites": [["La", "3a", 0, 0, 0], ["La", "18f", 0.0411, 0.1695, 0.3458], ["P", "3b", 0, 0, 0.5], ["Cl", "18f", 0.0249, 0.582, 0.1603], ["Cl", "18f", 0.042, 0.1708, 0.8367]]}}, "values": {"formation_energy_eV_per_atom": -2.466, "energy_above_hull_meV_per_atom": 54, "cohesive_energy_eV_per_atom": 4.91, "band_gap_eV": 0.13, "gap_is_direct": true, "least_direct_gap_eV": 0.13, "density_g_per_cm3": 3.79, "volume_Å3_per_atom": 31.31, "magnetic_order": "none", "dimensions_of_bonding": 3, "is_polar": false, "nearest_neighbours_Å": {"La–P": 2.77, "La–Cl": 2.85}, "neighbours": {"La1": "6 Cl at 2.85 Å [LaCl₆ octahedron]", "La2": "1 P at 2.77 Å and 5 Cl at 2.86 to 2.96 Å [LaPCl₅ octahedron, angles 84 to 93°]", "P": "6 La at 2.77 Å", "Cl1": "3 La (1 at 2.86, 1 at 2.90 and 1 at 2.96 Å)", "Cl2": "3 La (1 at 2.85, 1 at 2.95 and 1 at 2.96 Å)"}, "shortest_distances_of_other_pairs_Å": {"La–La": 3.89}, "lowest_mixture_of_other_formulas": [{"formula": "LaCl3", "space_group": "P6_3/m", "share_of_atoms": 0.5, "formation_energy_eV_per_atom": -2.871, "structure_is_from": "the Materials Project"}, {"formula": "La3PCl3", "space_group": "I4_132", "share_of_atoms": 0.35, "formation_energy_eV_per_atom": -2.262, "structure_is_by_analogy": true}, {"formula": "LaCl", "space_group": "P6_3/mmc", "share_of_atoms": 0.15, "formation_energy_eV_per_atom": -1.954, "structure_is_by_analogy": true}], "energy_above_that_mixture_meV_per_atom": 54}, "notes_on_the_results": {"notes": ["With a gap as narrow as this crystal's, r²SCAN+rVV10 can put the wrong valley lowest, as it does in Ge.", "Through its 6 Cl, La1 shares edges with 6 La. Through its 1 P and 5 Cl, La2 shares edges with 6 La, and corners with 3 La (La–P/Cl–La 177 to 180°).", "No moments survive from a start with parallel spins.", "The band gap is direct, at the zone-boundary point k = (0.5, 0, 0.5). Here k is in the reciprocal axes of the conventional cell.", "In r²SCAN+rVV10, a gap as narrow as this crystal's is often half the real one, or less."], "on_the_method": {"known_error": "On compounds with a large volume per atom in our tests, it missed measured formation enthalpies by 0.06 eV per atom and volumes by 1.7% on average. Its competing phases and elements may have used any of our builds. Put on one zero, their energies agreed within 0.13 meV per atom in nine of ten, but about one magnetic run in fifty ended in another state."}}, "run_times": {"relaxation_and_ground_state": ["The learned potential PET-MAD, first guess at the structure, which DFT may not use (20 atoms): 9 s on 4 vCPUs (Intel Xeon).", "r²SCAN+rVV10 single point, 3 runs (20 atoms): from 4 s (4×4×4 k-mesh) to 19 s (3×3×3 k-mesh, spin-polarised) on 16 vCPUs, summing to 39 s.", "r²SCAN+rVV10 single point (20 atoms, 3×3×3 k-mesh, light settings): 10 s on 4 vCPUs (Intel Xeon).", "r²SCAN+rVV10 relaxation (20 atoms, 28 k-points, 7 steps): 18 s on 16 vCPUs (Intel Xeon).", "r²SCAN+rVV10 single point with band energies, 2 runs (20 atoms, 54 k-points): 6 s (bands at 9 k-points) and 14 s (bands at 40 k-points) on 16 vCPUs.", "Together these used 22 vCPU-minutes."]}}